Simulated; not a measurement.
{"formula": "Nb2GaAl", "space_group": "P2_1/m", "property": "electric field gradients and quadrupole couplings", "method": {"name": "r²SCAN", "program": "dft", "known_error": "In our tests on 74 crystals, 83 quadrupole couplings of various elements lay typically 10% from the measured ones, and within 25% four times in five, though small ones can be far off."}, "notes": ["The gradients are for atoms at rest. Vzz is the tensor's principal value of largest size. A coupling is the size of eQVzz/h, for the isotope's tabulated quadrupole moment Q (Stone, IAEA, INDC(NDS)-0833, 2021). A site's number counts its element's sites in the structure's order."], "caution": "Some of these results are doubtful; see the notes after them.", "values": {"sites": {"Nb1": {"Vzz_1e21_V_per_m2": 3.68, "asymmetry": 0.74, "isotope": "93Nb", "quadrupole_coupling_size_MHz": 28.5, "highest_NQR_line_MHz": 4.53}, "Nb2": {"Vzz_1e21_V_per_m2": -3.27, "asymmetry": 0.97, "isotope": "93Nb", "quadrupole_coupling_size_MHz": 25.3, "highest_NQR_line_MHz": 3.88}, "Ga": {"Vzz_1e21_V_per_m2": 2.12, "asymmetry": 0.15, "isotope": "69Ga", "quadrupole_coupling_size_MHz": 8.77, "highest_NQR_line_MHz": 4.4}, "Al": {"Vzz_1e21_V_per_m2": -0.63, "asymmetry": 0.53, "Vzz_axis": "towards a neighbouring Nb", "isotope": "27Al", "quadrupole_coupling_size_MHz": 2.24, "highest_NQR_line_MHz": 0.639}}}, "structure": {"cell": {"a": 5.305, "b": 3.791, "c": 7.008, "beta": 109.23}, "sites": [["Nb", "2e", 0.1855, 0.25, 0.4209], ["Nb", "2e", 0.1845, 0.25, 0.9216], ["Ga", "2e", 0.6554, 0.25, 0.7894], ["Al", "2e", 0.6537, 0.25, 0.2877]], "relaxed_in": "r²SCAN", "starting_structure": "a calculated one from the Alexandria database"}, "ground_state": {"method": "r²SCAN", "program": "dft", "energy_above_hull_meV_per_atom": 80, "magnetic_order": "none"}, "notes_on_the_results": {"notes": ["By Löwdin's projections, Al's p orbital along the axis of Vzz holds 0.80 electrons, and the two across it 0.75 each on average. These counts move charge from anions to cations, so they compare only between sites with like neighbours, and to about 0.03 electron. In our tests an imbalance of under 0.2 electron followed the gradient poorly.", "At Nb1, Nb2 and Ga, a coarser mesh of k-points may change the gradient by up to a quarter, or by 0.04 × 10²¹ V/m² where it is small.", "Where the asymmetry is near 1, Vzz's sign and axis say little."]}, "run_times": {"this_property": ["r²SCAN single point with electric field gradients, 2 runs (8 atoms): 9 s (1,386 k-points) and 16 s (2,860 k-points) on 16 vCPUs (AMD EPYC).", "r²SCAN single point (8 atoms, 630 k-points): 12 s on 16 vCPUs (AMD EPYC).", "Together these used 9.9 vCPU-minutes."]}}